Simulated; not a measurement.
{"formula": "C15H11I2MnN3", "space_group": "C2/c", "property": "electric field gradients and quadrupole couplings", "method": {"name": "r²SCAN+rVV10", "program": "dft", "known_error": "In our tests on 74 crystals, none a known magnet or with a U, 83 quadrupole couplings lay typically 10% from the measured ones, but small ones can be far off, and in four salts with nearly degenerate d orbitals Fe's Mössbauer splittings were mostly 1.6 to 3 times too large."}, "notes": ["The gradients are for atoms at rest. Vzz is the tensor's principal value of largest size. A coupling is the size of eQVzz/h, for the isotope's tabulated quadrupole moment Q (Stone, IAEA, INDC(NDS)-0833, 2021). A site's number counts its element's sites in the structure's order.", "Spin–orbit coupling is left out, which can move the gradients at and beside I. In our tests it moved some heavy elements' by next to nothing, and Bi's in Bi₂Se₃ by over half.", "The gradients are those of the magnetic state, whose order, uneven filling of the orbitals or slight distortion can give a site a gradient or an asymmetry that the structure's symmetry forbids. Where it makes a site's atoms differ, the largest is given. An NQR line leaves out the hyperfine field of that order, which would split it.", "Our tests had no ²H, and no ¹⁴N in a molecule. Where water or a CH₃, NH₃ or NH₄ group turns, a measured coupling is an average, and can be far smaller.", "The remaining notes are on the crystal's structure and ground state.", "Without a U, the gap in r²SCAN+rVV10 of a compound with moments on an open d shell can be several times too narrow.", "r²SCAN+rVV10 can choose the wrong magnetic order, or give one to a crystal that really has none."], "caution": "Some of these results are doubtful; see the notes after them.", "values": {"sites": {"Mn": {"Vzz_1e21_V_per_m2": 4.79, "asymmetry": 0.45, "isotope": "55Mn", "quadrupole_coupling_size_MHz": 38.2, "highest_NQR_line_MHz": 11.1}, "C1": {"Vzz_1e21_V_per_m2": 4.25, "asymmetry": 0.13}, "C2": {"Vzz_1e21_V_per_m2": 2.58, "asymmetry": 0.79}, "C3": {"Vzz_1e21_V_per_m2": 3.07, "asymmetry": 0.17}, "C4": {"Vzz_1e21_V_per_m2": 2.34, "asymmetry": 0.85}, "C5": {"Vzz_1e21_V_per_m2": 3.31, "asymmetry": 0.75}, "C6": {"Vzz_1e21_V_per_m2": 3.13, "asymmetry": 0.16}, "C7": {"Vzz_1e21_V_per_m2": 3.05, "asymmetry": 0.1}, "C8": {"Vzz_1e21_V_per_m2": 4.02, "asymmetry": 0.06}, "N1": {"Vzz_1e21_V_per_m2": -7.42, "asymmetry": 0.01, "isotope": "14N", "quadrupole_coupling_size_MHz": 3.67, "highest_NQR_line_MHz": 2.76}, "N2": {"Vzz_1e21_V_per_m2": -7.41, "asymmetry": 0.13, "isotope": "14N", "quadrupole_coupling_size_MHz": 3.66, "highest_NQR_line_MHz": 2.86}, "H1": {"Vzz_1e21_V_per_m2": 2.76, "asymmetry": 0.05, "isotope": "2H", "quadrupole_coupling_size_MHz": 0.191, "highest_NQR_line_MHz": 0.146}, "H2": {"Vzz_1e21_V_per_m2": 2.77, "asymmetry": 0.07, "isotope": "2H", "quadrupole_coupling_size_MHz": 0.192, "highest_NQR_line_MHz": 0.147}, "H3": {"Vzz_1e21_V_per_m2": 2.75, "asymmetry": 0.08, "isotope": "2H", "quadrupole_coupling_size_MHz": 0.19, "highest_NQR_line_MHz": 0.146}, "H4": {"Vzz_1e21_V_per_m2": 2.76, "asymmetry": 0.07, "isotope": "2H", "quadrupole_coupling_size_MHz": 0.191, "highest_NQR_line_MHz": 0.146}, "H5": {"Vzz_1e21_V_per_m2": 2.88, "asymmetry": 0.05, "isotope": "2H", "quadrupole_coupling_size_MHz": 0.199, "highest_NQR_line_MHz": 0.152}, "H6": {"Vzz_1e21_V_per_m2": 2.72, "asymmetry": 0.04, "isotope": "2H", "quadrupole_coupling_size_MHz": 0.188, "highest_NQR_line_MHz": 0.143}, "I": {"Vzz_1e21_V_per_m2": 20.3, "asymmetry": 0.24, "Vzz_axis": "towards a neighbouring Mn", "isotope": "127I", "quadrupole_coupling_size_MHz": 338, "highest_NQR_line_MHz": 100}}}, "structure": {"cell": {"a": 17.083, "b": 9.733, "c": 11.745, "beta": 127.15}, "sites": [["Mn", "4e", 0, 0.2388, 0.25], ["C", "4e", 0, 0.7329, 0.25], ["C", "8f", 0.0492, 0.0526, 0.712], ["C", "8f", 0.0502, 0.1958, 0.7098], ["C", "8f", 0.1001, 0.0362, 0.1736], ["C", "8f", 0.1338, 0.2604, 0.1506], ["C", "8f", 0.1542, 0.0145, 0.6298], ["C", "8f", 0.1892, 0.2176, 0.1066], ["C", "8f", 0.1994, 0.0778, 0.0961], ["N", "4e", 0, 0.0152, 0.25], ["N", "8f", 0.0903, 0.1723, 0.1831], ["H", "4e", 0, 0.6216, 0.25], ["H", "8f", 0.088, 0.2511, 0.676], ["H", "8f", 0.1225, 0.3687, 0.1583], ["H", "8f", 0.1605, 0.124, 0.6203], ["H", "8f", 0.2221, 0.2939, 0.0802], ["H", "8f", 0.2422, 0.0391, 0.0627], ["I", "8f", 0.1293, 0.3938, 0.4808]], "relaxed_in": "r²SCAN+rVV10", "starting_structure": "a measured one from the Crystallography Open Database"}, "ground_state": {"method": "r²SCAN+rVV10", "program": "dft", "energy_above_hull_meV_per_atom": 183, "magnetic_order": "antiferromagnetic", "kind_of_order_is_decided_in_this_method": false}, "notes_on_the_results": {"notes": ["By Löwdin's projections, I's p orbital along the axis of Vzz holds 1.79 electrons, and the two across it 1.92 each on average. These counts move charge from anions to cations, so they compare only between sites with like neighbours, and to about 0.03 electron. In our tests an imbalance of under 0.2 electron followed the gradient poorly.", "Where the asymmetry is near 1, Vzz's sign and axis say little.", "The remaining notes are on the crystal's structure and ground state.", "Its volume ends 6% smaller than in the measured structure from which it began. The calculation leaves out thermal and zero-point expansion.", "The magnetic order is undecided, since the lowest states are too close to rank with confidence.", "The gap depends on the order: in r²SCAN+rVV10 and on the same k-points, another state, with a net moment of 5.0 μB per formula unit, has a gap that is 0.11 eV narrower."]}, "run_times": {"this_property": ["r²SCAN+rVV10 single point with electric field gradients (64 atoms, 60 k-points, spin-polarised): 1.8 min on 16 vCPUs (AMD EPYC).", "r²SCAN+rVV10 single point (64 atoms, 60 k-points, spin-polarised): 2.0 min on 16 vCPUs (AMD EPYC).", "Together these used 60 vCPU-minutes."]}}